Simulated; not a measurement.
{"formula": "Nd3NiAlS7", "space_group": "P6_3", "property": "piezoelectric response", "method": {"name": "r²SCAN, from the Berry phases and stresses of strained cells, the Born charges and the vibrations at Γ, at 0 K, with those charges from Berry phases, and with the electronic permittivity in HSE06, in its magnetic order", "program": "our DFT code", "known_error": "In our tests of r²SCAN on three crystals like wurtzite, d₃₃ was 2 to 20% from the measured one, and a soft crystal's coefficients, or those whose electrons' and atoms' parts largely cancel, can be much further off; none of those tests used our PAW files with 4f in the core or was on a magnet."}, "notes": ["The coefficients are the independent ones of one domain, in Voigt's notation, with x along a and y in the plane of a and b. e is for a held strain, and d for a free crystal. Both change sign in the inverted crystal.", "The remaining notes are on the crystal's structure and ground state.", "Nd is calculated as trivalent, with its 4f electrons held in the core, so their moment and levels are left out. Its PAW file is pslibrary's, regenerated with an added f projector that was set by agreement with VASP.", "r²SCAN can choose the wrong magnetic order, or give one to a crystal that really has none."], "caution": "Some of these results are doubtful; see the notes after them.", "values": {"largest_longitudinal_e_C_per_m2": 1.08, "largest_longitudinal_d_pC_per_N": 22.0, "largest_shear_d_pC_per_N": 24.1, "size_of_hydrostatic_d_pC_per_N": 4.7, "largest_longitudinal_g_mV_m_per_N": 140, "largest_thickness_coupling_k2_percent": 9.0, "largest_shear_thickness_coupling_k2_percent": 7.8, "largest_clamped_film_e31f_C_per_m2": 0.72, "largest_harvesting_figure_GPa": 3.6, "e_C_per_m2": {"e14": -0.04, "e15": 0.1, "e31": 0.11, "e33": -1.08}, "d_pC_per_N": {"d14": -1.2, "d15": 2.7, "d31": 8.6, "d33": -22.0}, "elastic_constants_GPa": {"C11": 109, "C12": 33.7, "C13": 50.9, "C33": 89.0, "C44": 37.8}}, "structure": {"cell": {"a": 9.877, "c": 6.203}, "sites": [["Nd", "6c", 0.1538, 0.3759, 0], ["Ni", "2a", 0, 0, 0.3219], ["Al", "2b", "1/3", "2/3", 0.4237], ["S", "2b", "1/3", "2/3", 0.7821], ["S", "6c", 0.0952, 0.2264, 0.5834], ["S", "6c", 0.0943, 0.5709, 0.2787]], "relaxed_in": "r²SCAN", "starting_structure": "a calculated one from the Materials Project"}, "ground_state": {"method": "r²SCAN", "program": "our DFT code", "energy_above_hull_meV_per_atom": 0, "magnetic_order_without_4f_moments": "antiferromagnetic"}, "notes_on_the_results": {"notes": ["Perturbation theory here doesn't take r²SCAN with spin, so the electronic permittivity, on which k² and g rest in part, is HSE06's. The field's k-mesh was a little too coarse. So HSE06's response is corrected by half of the change that PBEsol+U shows from that mesh to a converged one, since HSE06's electronic permittivity changed by about that share in our tests. Uncorrected, the mean electronic permittivity is 6.24. In our tests HSE06's electronic permittivity was 5% below the measured one in MnO, and 7 to 25% below PBEsol+U's in four oxides.", "The longitudinal e is largest in size along c, at −1.08 C/m². Of that, −0.11 comes from the electrons with the atoms held, and −0.97 from the atoms' shifts, to which the vibration at 184 cm⁻¹ (63% S, 18% Nd and 18% Ni, by kinetic energy) gives −0.76.", "A plate's most nearly longitudinal thickness vibration has a coupling k² of up to 9.0%, with the plate's normal along c. Along it, the static permittivity with the cell held is 14.9, and the stiffness against stretching is 89 GPa. A shear thickness vibration's k² is up to 7.8%, with the normal along any direction 33° from c. Its motion is along (x, y, z) = (0.78, 0.01, −0.62) if the normal lies between x and z, with an e of 0.53 C/m² in size and a stiffness at zero field of 25.1 GPa. The static permittivity along that normal is 14.8.", "In a film that its substrate holds in the plane, the transverse coefficient e₃₁,f, which is the charge on its faces for a stretch in the plane, is up to 0.72 C/m² in size, with the film's normal along c. With that normal, e₃₁,f is +0.72 C/m² for any stretch in the plane. Of the +0.72, +0.08 comes from the electrons with the atoms held, and +0.64 from the atoms' shifts. The harvesting figure e₃₁,f²/ε is up to 3.6 GPa, with the normal along c, where the film's relative permittivity is 16.3.", "In size, the largest longitudinal d is 22.0 pC/N, along c. The largest voltage coefficient g of a plate with electrodes on its faces, which is d over the free crystal's permittivity, both along its normal, is 140 mV m/N, along c. The largest shear coefficient of any cut is 24.1 pC/N in size, with the field along any direction 34° from c, and the shear in a plane that contains the field. The hydrostatic coefficient, which is the polarisation that an equal pressure on all sides gives, is 4.7 pC/N in size. For a field along the polar axis, in whichever sense gives the larger result, the least of the three principal strain coefficients is −8.6 pC/N.", "For comparison, the crystal was relaxed again and calculated wholly in PBEsol, with a U of 6.2 eV on Ni. Its volume there is 3.5% smaller. Its gap on the k-mesh is then 1.76 eV. That gives a largest longitudinal e of 1.26 C/m² and d of 38.5 pC/N. That relaxation, and any run in PBEsol with phonons or Berry phases, count in this record's times, but not in its values.", "The remaining notes are on the crystal's structure and ground state.", "Without a U, the gap in r²SCAN of a compound with moments on an open d shell can be several times too narrow."]}, "run_times": {"this_property": ["Our DFT code, r²SCAN finite-difference Γ-point phonons with their ground state (24 atoms, 45 k-points, spin-polarised): 34 min on 16 vCPUs (Intel Xeon).", "Our DFT code, r²SCAN single point with Berry-phase polarisation, 30 runs (24 atoms, spin-polarised): from 26 s (45 k-points) to 88 s (96 k-points) on 16 vCPUs, summing to 22 min.", "Our DFT code, HSE06 single point (24 atoms, 12 k-points, spin-polarised): 4.0 min on 16 vCPUs (AMD EPYC).", "Our DFT code, HSE06 DFPT permittivity and Born charges with their ground state (24 atoms, 12 k-points, spin-polarised): 21 min on 32 vCPUs (AMD EPYC).", "Our DFT code, PBEsol+U single point (24 atoms, 36 k-points, spin-polarised): 98 s on 4 vCPUs (AMD EPYC).", "Our DFT code, PBEsol+U single point, 2 runs (24 atoms, 96 k-points, spin-polarised): 43 to 58 s each on 16 vCPUs (AMD EPYC).", "Our DFT code, PBEsol+U single point with band energies, 4 runs (24 atoms, 96 k-points, spin-polarised): from 68 s (bands at 41 k-points) to 1.7 min (bands at 59 k-points) on 16 vCPUs (AMD EPYC), summing to 5.2 min.", "Our DFT code, PBEsol+U DFPT permittivity and Born charges with their ground state, 2 runs (24 atoms, spin-polarised): 1.7 min (12 k-points) and 18 min (45 k-points, 96-point k-mesh for the field's response in a reduced basis) on 16 vCPUs.", "Our DFT code, PBEsol+U relaxation (24 atoms, 36 k-points, spin-polarised, 7 steps): 2.4 min on 16 vCPUs (AMD EPYC).", "Our DFT code, PBEsol+U DFPT Γ-point phonons, permittivity and Born charges with their ground state (24 atoms, 45 k-points, 96-point k-mesh for the field's response in a reduced basis, spin-polarised): 57 min on 16 vCPUs (AMD EPYC).", "Our DFT code, PBEsol+U single point with Berry-phase polarisation, 5 runs (24 atoms, 96 k-points, spin-polarised): 1.9 to 4.5 min each on 16 vCPUs, summing to 15 min.", "Together these used 54 vCPU-hours."]}}